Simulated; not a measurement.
{"formula": "Pb2HgI4", "space_group": "R-3m", "property": "refractive index and optical absorption", "method": {"name": "r²SCAN with spin–orbit coupling, by independent particles, with the shift that would give HSE06's gap without the coupling, and without excitons, local fields or phonons", "program": "dft", "known_error": "In our tests it missed 15 measured gaps of compounds of Tl, Pb or Bi by 0.4 eV on average, mostly too low, and eight refractive indices were 4% too high."}, "notes": ["Each transition is smeared by 0.1 eV, which limits how well an onset is placed.", "Local fields would lower the index and the absorption most for light polarised perpendicular to its layers. In our tests on four layered semiconductors, that index less the one within the layers was 0.2 to 0.6 too high, so a large birefringence may be half the real one, and a small one many times too small or of the wrong sign.", "In our tests on five halides of Tl or Pb, HSE06's gap with the coupling was 0.4 to 1.0 eV narrower than the measured one.", "The remaining notes are on the crystal's structure and ground state.", "Without spin–orbit coupling, the gap in r²SCAN+rVV10 of a halide of Tl or Pb is typically about 10% too narrow.", "With spin–orbit coupling a gap in r²SCAN+rVV10 is usually too narrow, so it needn't be nearer the real one than the gap without."], "caution": "Some of these results are doubtful; see the notes after them.", "values": {"refractive_index_at_long_wavelengths": 2.62, "electronic_permittivity": 6.86, "refractive_index_at_589_nm": 3.04, "refractive_index_at_589_nm_by_polarisation": {"across c": 3.05, "along c": 3.03}, "birefringence_at_long_wavelengths": 0.011, "birefringence_at_589_nm": 0.022, "abbe_number": null, "onset_of_direct_absorption_at_1_per_μm_eV": 1.77, "onset_above_band_gap_eV": 0.08, "onset_of_direct_absorption_at_10_per_μm_eV": 2.59, "direct_absorption_at_589_nm_per_μm": 2.5, "efficiency_of_an_ideal_solar_cell_0.5_μm_thick_by_direct_absorption_percent": 25.7}, "structure": {"cell": {"a": 4.531, "c": 49.687}, "sites": [["Pb", "6c", 0, 0, 0.4286], ["Hg", "3a", 0, 0, 0], ["I", "6c", 0, 0, 0.1335], ["I", "6c", 0, 0, 0.2763]], "relaxed_in": "r²SCAN+rVV10", "starting_structure": "a calculated one from the Alexandria database"}, "ground_state": {"method": "r²SCAN+rVV10", "program": "dft", "energy_above_hull_meV_per_atom": 57, "magnetic_order": "none"}, "notes_on_the_results": {"notes": ["Every transition is moved up by 0.23 eV, which without the coupling would make the least direct gap 2.48 eV, as in HSE06. The coupling narrows r²SCAN's least direct gap by 0.79 eV, to 1.46 eV, which the shift makes 1.69 eV. It narrows r²SCAN's band gap by 0.79 eV, and the same change turns the 2.48 eV in HSE06 into 1.69 eV.", "The absorption at 589 nm is rough: near that height above the edge, a sum on this k-mesh without the coupling is up to 50% off the converged absorption. The absorption that is given below without the coupling is the converged one.", "Some polarisation reaches 1 per μm at 1.74 eV, and at 1.98 eV all of them do, a spread of 0.24 eV. By axis, it is first reached at 1.74 eV across c and 1.98 eV along c.", "Up to 9 eV, the mean ε₂, smoothed by 0.1 eV, has peaks of 7.8 at 3.1 eV, 9.8 at 4.2 eV and 3.6 at 8.7 eV.", "Light of 589 nm lies above the direct gap, so the index there is the real part of a complex one, which we haven't tested and which can change fast with the wavelength. The mean index rises by 0.4472 from 656 to 486 nm, for an Abbe number of 4.6, which doesn't count, since the crystal absorbs at or near those wavelengths.", "Sunlight (AM1.5G) offers 22.8 mA/cm² above the band gap of 1.69 eV, of which a film 500 nm thick on a mirror, with no reflection at its front, absorbs 20.1. With only the radiative loss of a perfect absorber with that gap, a film's efficiency would be 25.7%.", "Without the coupling, by the same functional and shift, absorption would reach 1 per μm at 2.82 eV, which is 0.34 eV above its band gap of 2.48 eV; the spread between polarisations would be 0.39 eV; the index at 589 nm would be 2.73; a film's efficiency would be 8.0%."]}, "run_times": {"this_property": ["r²SCAN single point, 2 runs (7 atoms): 11 s (49 k-points) and 14 s (128 k-points) on 4 vCPUs (Intel Xeon).", "r²SCAN single point with band energies, 2 runs (7 atoms, 49 k-points): 15 s (bands at 19 k-points) and 19 s (bands at 35 k-points) on 4 vCPUs (Intel Xeon).", "HSE06 single point with band energies (7 atoms, 49 k-points, bands at 3 k-points): 31 s on 16 vCPUs (Intel Xeon).", "r²SCAN+SOC single point with band energies (7 atoms, 49 k-points, with a search for the band edges over many further k-points): 15 s on 16 vCPUs (Intel Xeon).", "r²SCAN+SOC single point with independent-particle optics (7 atoms, 64 k-points, 4,096-point k-mesh for the optics, 216 bands): 9.6 min on 16 vCPUs (Intel Xeon).", "r²SCAN single point with independent-particle optics (7 atoms, 64 k-points, 4,096-point k-mesh for the optics, 108 bands): 67 s on 16 vCPUs (Intel Xeon).", "r²SCAN single point with independent-particle optics (7 atoms, 100 k-points, 108 bands, k·p interpolation between the k-points): 78 s on 4 vCPUs (Intel Xeon).", "Together these used 3.2 vCPU-hours."]}}